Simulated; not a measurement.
{"formula": "NaAgZnF4", "space_group": "Imma", "property": "point defect", "of": {"defect": "Ag vacancy"}, "method": {"name": "r²SCAN supercell at one k-point, searched from several starting structures in PBEsol, corrected for its size, and set against HSE06's band edges", "program": "VASP 6.6.1, with our DFT code for the band edges and the permittivity, and pydefect 0.10.1 for the correction", "known_error": "This sort of defect wasn't checked systematically, but donors' levels deeper than 0.1 eV were 0.4 eV from measured ones on average, and anion vacancies' 0.6 eV, and localised holes were up to 0.8 eV too deep; formation energies were 0.5 eV off for Schottky and Frenkel pairs, nearly all in halides, and a like calculation of neutral oxygen vacancies was 0.8 eV off."}, "notes": ["Charges from +1 to −1 were calculated, in a supercell of 84 atoms whose images lie 11.3 Å apart. There, at one mean-value k-point, away from Γ, VASP relaxed six defect structures with PBEsol, and then, with r²SCAN, the best at each charge that the defect held. A relaxation stops, often at its first step in the second functional, once it is predicted to gain under 4 meV more in the first or 8 meV in the second, and that gain is counted. One that runs out of steps may have up to 50 meV left. The size correction (after Kumagai and Oba) uses a static permittivity of 5.4 to 6.9 by axis.", "The remaining notes are on the crystal's structure and ground state.", "r²SCAN puts Cu's and Ag's filled d levels too high, so such a compound's gap is typically 1 to 2 eV too narrow, and can close."], "caution": "Some of these results are doubtful; see the notes after them.", "structure": {"cell": {"a": 6.292, "b": 6.698, "c": 9.392}, "sites": [["Na", "4a", 0, 0, 0], ["Ag", "4e", 0, 0.25, 0.6296], ["Zn", "4c", 0.25, 0.25, 0.25], ["F", "8h", 0, 0.0468, 0.244], ["F", "8i", 0.2338, 0.25, 0.0404]], "relaxed_in": "r²SCAN", "starting_structure": "a calculated one from the Alexandria database"}, "values": {"host_band_gap_eV": 3.78, "stable_charges": [0, -1], "further_charges_may_be_stable": true, "transition_levels": [{"charges": "0/-1", "above_valence_band_eV": 1.79, "below_conduction_band_eV": 1.99, "kind": "hole localised at the defect"}], "formation_energy_with_fermi_level_at_valence_band_top_eV": {"0": 0.39, "-1": 2.17}, "formation_energy_with_fermi_level_in_mid_gap_eV": 0.29, "growth_for_these_energies": {"favours_the_defect": "most", "chemical_potentials_from_elements_at_0_K_eV": {"Ag": -0.59}, "in_equilibrium_with": ["the phases into which the crystal would decompose, in its place", "solid AgF from our own calculations", "solid Ag₃F₄ (structure by analogy)"]}, "opposite_growth": {"chemical_potentials_from_elements_at_0_K_eV": {"Ag": -0.31}, "in_equilibrium_with": ["the phases into which the crystal would decompose, in its place", "solid AgF from our own calculations", "solid Ag₅F₄ from our own calculations"], "adds_to_formation_energy_eV": 0.28}, "unpaired_electrons": {"0": 1, "-1": 0}, "capture_of_a_carrier": {"charge_before": 0, "captures": "electron", "zero_phonon_line_eV": 1.99, "relaxation_energy_eV": 1.29, "mean_phonon_energy_meV": 50, "huang_rhys_factor": 25.6, "classical_barrier_to_nonradiative_capture_eV": 0.1, "emission_peak_if_radiative_eV": 0.7, "emission_width_at_300_K_eV": 0.69}}, "ground_state": {"method": "r²SCAN", "program": "our DFT code", "energy_above_hull_meV_per_atom": 48, "magnetic_order": "none"}, "notes_on_the_results": {"notes": ["Aligned by the mean electrostatic potential, HSE06's valence-band top lies 1.05 eV below r²SCAN's, and its conduction-band bottom 0.55 eV above r²SCAN's, whose gap is 2.18 eV with the supercell's settings. Unless it is said below, a deep level stays put while those edges move, so its depth changes by that edge's shift.", "At the level (0/−1) the hole is localised on a single Ag (one with 4 F neighbours). Its energy is taken from the orbital that it empties, in the distorted cell with that orbital filled, since r²SCAN would spread it out, and moves with the valence-band top from r²SCAN to HSE06. It isn't known whether the defect can turn positive, since no starting structure put a second hole into the first one's distortion.", "At a charge of −1, its 4 nearest F (at first 2.31 Å away) move about 0.05 Å outwards. At a charge of 0 the defect has the localised hole. 81% of its orbital is on one Ag, with 15% in all on two F nearby. The Ag's 4 bonds to F, of 2.30 to 2.35 Å, change by between −0.24 and +0.02 Å. The Ag moves 0.27 Å relative to those neighbours.", "These energies put the crystal 48 meV per atom above its competing phases of other formulas, so it is taken as level with them, which narrows the chemical potentials' range or fixes them.", "At a charge of 0 the defect can capture an electron from the conduction-band bottom, which frees 1.99 eV. The atoms then move, by 3.8 amu^½ Å in mass-weighted distance, and give 1.29 eV to phonons, so the emission peaks at 0.70 eV. Of that relaxation, 0.44 eV is the correction for the cell's size, mostly for the ions' polarisation beyond it. The motion and its forces are only those within the cell. By the forces that set off that motion, the phonons' mean energy is 50 meV, and so the Huang–Rhys factor is 26. That makes the band 0.60 eV wide at half its height in the cold, and 0.69 eV at 300 K. The two states' parabolas cross 0.10 eV up, which is the classical barrier to capture without light. Any error in HSE06's gap passes into these energies. Stiff modes rule the phonons' mean energy, so the Huang–Rhys factor is a lower bound. In our tests in GaN, this method's emission peaks were 0.15 to 0.9 eV too low.", "By this method a hole also traps itself in the perfect crystal, by 1.15 eV, so no more than the rest of its depth binds it to the defect.", "F₂ is taken as no richer than at 1000 K and 1 bar, and all else is at 0 K. With the Fermi level less than 1.60 eV below the conduction-band bottom its energy is below zero, so it would form until it had pushed the Fermi level back.", "HSE06 often makes so wide a gap too narrow, by a few tenths of an eV or, in the widest, by over 2 eV, so levels may lie further from one edge or both than is given, and one just inside the true gap may be missed. The edges' error also passes into the formation energies of charged states, and of those with a shallow or localised carrier."]}, "run_times": {"this_property": ["Our DFT code, r²SCAN single point (14 atoms, 48 k-points): 10 s on 4 vCPUs (Intel Xeon).", "Our DFT code, HSE06 single point with band energies (14 atoms, 48 k-points, bands at 1 k-point): 52 s on 16 vCPUs (Intel Xeon).", "Our DFT code, r²SCAN single point with band energies (14 atoms, 5×5×5 k-mesh, bands at 4 k-points): 16 s on 4 vCPUs (Intel Xeon).", "Our DFT code, r²SCAN DFPT Γ-point phonons, permittivity and Born charges with their ground state (14 atoms, 72 k-points, further k-points of its own for the field's response): 79 s on 16 vCPUs (Intel Xeon).", "pydefect, finite-size charge corrections, 10 runs: 1 to 3 s each on 4 vCPUs (AMD EPYC), summing to 20 s.", "Its runs, timed or not, include those on the perfect crystal, and any on an element, but not those behind its hull of competing phases."]}}